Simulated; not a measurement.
{"material": "AgZn on diamond(111)", "family": "contacts to diamond", "design": {"semiconductor": "diamond", "face": "(111)", "contact": "AgZn", "termination": null}, "name": "AgZn on diamond(111)", "semiconductor": "diamond", "semiconductor_face": "(111)", "contact": "AgZn", "contact_structure": "relaxed from COD 9008800", "contact_space_group": "Pm-3m", "spin": "none, so any magnetic order is left out", "terminating_element": null, "segregated_element": null, "method": "Periodic cells of alternating semiconductor and contact, each with two interfaces and its own orientation of the contact, which takes the strain. The learned potential PET-MAD chose each cell's endings and arrangement. Our DFT code then relaxed all but the semiconductor's middle in r²SCAN (PAW, 480 eV). A barrier joins r²SCAN's Fermi level to the bulk's HSE06 band edges through the electrostatic potential in that middle, with spin–orbit coupling in the valence edge. It and the interface energy are means of the cell's two interfaces. The interface energy is against the bulk semiconductor and the strained contact, whose strain energy is the learned potential's, at the chemical potentials given, which are in the middle of any range that is left free, and against the pure element for any added atoms. That with no reservoir has each cell at the potentials that favour it least, of those that the two crystals allow. A relaxation has settled once its forces are under 0.12 eV/Å and the next step promises under 0.03 eV, or once they are under 0.35 eV/Å and two steps have gained under 0.03 eV.", "check_against_measurements": {"summary": "This method failed its comparison with measurements on such contacts. Against published hole barriers of 38 contacts on bare or terminated diamond, it was 0.62 eV off (root mean square), and 0.31 eV too high on average. The difference between two contacts or terminations was 0.66 eV off, which ties with the 0.67 eV of predicting none. Compounds and interface energies are unchecked. That comparison came before terminated faces were made to keep their order, and a rerun of most of those cases was no better. The calculated gap is 5.30 eV, against a measured 5.47 (as quoted by Baumann and Nemanich, Journal of Applied Physics 83, 2072, 1998). So these values are this method's, and aren't known to be a real contact's.", "properties": {}}, "notes": ["every interface is clean and at 0 K; the search lets the outer 3 to 4 Å of each crystal mix, which for a reactive metal can take up most or all of the contact, as that may be only 11 Å thick", "the search is short and can miss the lowest arrangement, and the barriers have no image lowering or band bending", "the k-mesh is shifted to leave out the zone's centre, so states at a band's very edge aren't sampled; a negative barrier means that the Fermi level lies in the band, and its size is rough", "VASP supplied the band edges' small steps from the k-mesh to the true extrema, and the spin–orbit shift"], "electron_barrier_eV": 4.23, "hole_barrier_eV": 1.06, "hse06_band_gap_eV": 5.3, "interface_energy_J_per_m2": 3.71, "interface_energy_with_no_reservoir_J_per_m2": 3.73, "values_are": "means over the cells", "cells_without_a_result": 0, "barrier_standard_error_eV": 0.08, "barrier_standard_error_is": "from these cells' scatter", "chemical_potentials_against_the_elements_eV": {"C": 0.0, "Ag": -0.03, "Zn": -0.03}, "cells": [{"contact_face": "(110)", "contact_strains_percent": [6.9, -1.8], "area_angstrom2": 43.9, "formula": "C144Ag20Zn22", "electron_barrier_eV": 4.36, "hole_barrier_eV": 0.93, "interface_energy_J_per_m2": 3.81, "k_mesh": [6, 4, 1], "largest_force_eV_per_angstrom": 0.208, "relaxation_settled": true, "thickest_mixed_layer_angstrom": 0.0, "contact_atoms": 42, "contact_atoms_over_3.6_angstrom_from_the_semiconductors": 30, "structure_from_the_learned_potential": {"lattice_angstrom": [[0.0, 4.361, 0.0], [-10.071, 0.0, 0.0], [-3.3, 0.032, 33.895]], "species": ["Zn", "Zn", "Zn", "Ag", "Ag", "Ag", "Ag", "Ag", "Zn", "Zn", "Zn", "Zn", "C", "C", "C", "C", "C", "C", "C", "C", "C", "C", "C", "C", "C", "C", "C", "C", "C", "C", "C", "C", "C", "C", "C", "C", "C", "C", "C", "C", "C", "C", "C", "C", "C", "C", "C", "C", "C", "C", "C", "C", "C", "C", "C", "C", "C", "C", "C", "C", "C", "C", "C", "C", "C", "C", "C", "C", "C", "C", "C", "C", "C", "C", "C", "C", "C", "C", "C", "C", "C", "C", "C", "C", "C", "C", "C", "C", "C", "C", "C", "C", "C", "C", "C", "C", "C", "C", "C", "C", "C", "C", "C", "C", "C", "C", "C", "C", "C", "C", "C", "C", "C", "C", "C", "C", "C", "C", "C", "C", "C", "C", "C", "C", "C", "C", "C", "C", "C", "C", "C", "C", "C", "C", "C", "C", "C", "C", "C", "C", "C", "C", "C", "C", "C", "C", "C", "C", "C", "C", "C", "C", "C", "C", "C", "C", "Zn", "Zn", "Zn", "Ag", "Ag", "Ag", "Ag", "Ag", "Ag", "Zn", "Zn", "Zn", "Zn", "Zn", "Zn", "Ag", "Ag", "Ag", "Zn", "Zn", "Zn", "Ag", "Ag", "Ag", "Zn", "Zn", "Zn", "Ag", "Ag", "Ag"], "cartesian_positions_angstrom": [[-5.049, 2.906, -12.66], [-8.412, 2.899, -12.621], [-1.662, 2.9, -12.617], [-6.696, 0.726, -12.598], [-3.394, 0.727, -12.594], [-0.0, 0.714, -12.574], [-6.738, 2.924, -10.588], [-3.353, 2.924, -10.587], [-10.079, 2.936, -10.564], [-8.395, 0.755, -10.484], [-1.69, 0.757, -10.482], [-5.042, 0.769, -10.278], [-10.073, 2.913, -8.517], [-8.796, 0.729, -8.503], [-1.28, 0.73, -8.503], [-7.535, 2.909, -8.453], [-2.542, 2.91, -8.456], [-3.802, 0.727, -8.426], [-6.272, 0.725, -8.425], [-5.037, 2.898, -8.378], [-10.073, 1.453, -8.046], [-8.806, 3.637, -8.031], [-1.269, 3.637, -8.034], [-7.54, 1.454, -8.01], [-2.534, 1.456, -8.012], [-6.29, 3.636, -7.984], [-3.784, 3.636, -7.986], [-5.037, 1.454, -7.949], [0.002, 1.467, -6.445], [-8.816, 3.627, -6.431], [-1.252, 3.639, -6.432], [-7.546, 1.448, -6.413], [-2.522, 1.452, -6.414], [-6.296, 3.638, -6.39], [-3.773, 3.635, -6.391], [-5.037, 1.451, -6.372], [-10.066, 4.373, -5.935], [-1.262, 2.186, -5.926], [-8.804, 2.178, -5.922], [-2.509, -0.001, -5.913], [-7.565, -0.004, -5.916], [-3.775, 2.179, -5.898], [-6.298, 2.183, -5.899], [-5.034, 4.354, -5.89], [-0.002, 0.001, -4.38], [-1.256, 2.184, -4.371], [-2.513, 0.0, -4.366], [-3.774, 2.18, -4.358], [-7.557, 0.002, -4.369], [-8.813, 2.184, -4.371], [-6.297, 2.179, -4.359], [-5.036, -0.0, -4.353], [-3.773, 0.725, -3.851], [-5.036, 2.906, -3.848], [-1.256, 0.729, -3.859], [-2.517, 2.909, -3.854], [-8.815, 0.729, -3.861], [0.002, 2.911, -3.858], [-6.298, 0.725, -3.85], [-7.554, 2.91, -3.854], [-3.777, 0.727, -2.313], [-5.036, 2.907, -2.313], [-1.259, 0.727, -2.313], [-2.518, 2.907, -2.313], [-8.812, 0.727, -2.313], [0.0, 2.907, -2.313], [-6.294, 0.727, -2.313], [-7.553, 2.907, -2.313], [-2.518, 1.454, -1.799], [-3.777, 3.634, -1.799], [0.0, 1.454, -1.799], [-1.259, 3.634, -1.799], [-7.553, 1.454, -1.799], [-8.812, 3.634, -1.799], [-5.036, 1.454, -1.799], [-6.294, 3.634, -1.799], [-2.518, 1.454, -0.257], [-3.777, 3.634, -0.257], [0.0, 1.454, -0.257], [-1.259, 3.634, -0.257], [-7.553, 1.454, -0.257], [-8.812, 3.634, -0.257], [-5.036, 1.454, -0.257], [-6.294, 3.634, -0.257], [-1.259, 2.18, 0.257], [-2.518, 4.361, 0.257], [-8.812, 2.18, 0.257], [0.0, 4.361, 0.257], [-6.294, 2.18, 0.257], [-7.553, 4.361, 0.257], [-3.777, 2.18, 0.257], [-5.036, 4.361, 0.257], [-1.259, 2.18, 1.799], [-2.518, 4.361, 1.799], [-8.812, 2.18, 1.799], [0.0, 4.361, 1.799], [-6.294, 2.18, 1.799], [-7.553, 4.361, 1.799], [-3.777, 2.18, 1.799], [-5.036, 4.361, 1.799], [0.0, 2.907, 2.313], [-1.259, 0.727, 2.313], [-7.553, 2.907, 2.313], [-8.812, 0.727, 2.313], [-5.036, 2.907, 2.313], [-6.294, 0.727, 2.313], [-2.518, 2.907, 2.313], [-3.777, 0.727, 2.313], [0.001, 2.906, 3.86], [-1.258, 0.728, 3.859], [-7.556, 2.91, 3.852], [-8.815, 0.728, 3.859], [-5.033, 2.909, 3.849], [-6.293, 0.73, 3.852], [-2.511, 2.908, 3.854], [-3.77, 0.728, 3.851], [-3.77, 3.634, 4.362], [-6.296, 3.635, 4.359], [-5.03, 1.456, 4.354], [-7.556, 1.456, 4.367], [-1.254, 3.636, 4.374], [-8.813, 3.634, 4.376], [-2.514, 1.457, 4.375], [-10.073, 1.454, 4.38], [-5.032, 1.453, 5.89], [-6.298, 3.629, 5.898], [-3.773, 3.631, 5.903], [-7.561, 1.451, 5.917], [-8.816, 3.631, 5.929], [-2.514, 1.453, 5.925], [-1.253, 3.638, 5.929], [-0.004, 1.456, 5.936], [-5.036, 4.356, 6.379], [-6.291, 2.173, 6.394], [-3.78, 2.179, 6.4], [-2.519, 4.359, 6.422], [-7.551, 4.358, 6.415], [-8.813, 2.18, 6.435], [-1.262, 2.187, 6.441], [-10.068, 4.365, 6.447], [-5.04, -0.001, 7.957], [-6.295, 2.175, 7.987], [-3.787, 2.172, 7.996], [-7.545, 4.36, 8.014], [-2.531, -0.006, 8.021], [-8.808, 2.178, 8.041], [-0.001, 4.356, 8.049], [-1.266, 2.177, 8.049], [-5.042, 2.914, 8.38], [-6.278, 0.726, 8.43], [-3.8, 0.72, 8.439], [-7.535, 2.905, 8.454], [-2.543, 2.9, 8.466], [-8.798, 0.723, 8.498], [-1.276, 0.72, 8.503], [-10.069, 2.902, 8.506], [-4.984, 0.623, 10.283], [-8.415, 0.657, 10.492], [-1.57, 0.659, 10.507], [-6.711, 2.84, 10.594], [-3.243, 2.842, 10.619], [-10.041, 2.855, 10.736], [-6.63, 0.68, 12.605], [-3.35, 0.681, 12.619], [-10.014, 0.686, 12.741], [-4.993, 2.861, 12.676], [-8.301, 2.862, 12.751], [-1.663, 2.863, 12.777], [-4.994, 0.72, 14.812], [-8.289, 0.719, 14.831], [-1.671, 0.718, 14.829], [-6.631, 2.902, 14.866], [-10.007, 2.898, 14.868], [-3.351, 2.902, 14.86], [-4.981, 2.914, 17.014], [-8.328, 2.913, 17.002], [-1.642, 2.914, 16.977], [-6.65, 0.734, 17.0], [-10.02, 0.733, 16.965], [-3.318, 0.734, 16.992], [-4.978, 0.744, 19.162], [-8.348, 0.745, 19.128], [-1.625, 0.744, 19.141], [-6.647, 2.925, 19.14], [-10.041, 2.925, 19.117], [-3.296, 2.924, 19.136]]}, "structure_relaxed_in_r2scan": {"lattice_angstrom": [[0.0, 4.361, 0.0], [-10.071, 0.0, 0.0], [-3.33, -0.099, 33.975]], "species": ["Zn", "Zn", "Zn", "Ag", "Ag", "Ag", "Ag", "Ag", "Zn", "Zn", "Zn", "Zn", "C", "C", "C", "C", "C", "C", "C", "C", "C", "C", "C", "C", "C", "C", "C", "C", "C", "C", "C", "C", "C", "C", "C", "C", "C", "C", "C", "C", "C", "C", "C", "C", "C", "C", "C", "C", "C", "C", "C", "C", "C", "C", "C", "C", "C", "C", "C", "C", "C", "C", "C", "C", "C", "C", "C", "C", "C", "C", "C", "C", "C", "C", "C", "C", "C", "C", "C", "C", "C", "C", "C", "C", "C", "C", "C", "C", "C", "C", "C", "C", "C", "C", "C", "C", "C", "C", "C", "C", "C", "C", "C", "C", "C", "C", "C", "C", "C", "C", "C", "C", "C", "C", "C", "C", "C", "C", "C", "C", "C", "C", "C", "C", "C", "C", "C", "C", "C", "C", "C", "C", "C", "C", "C", "C", "C", "C", "C", "C", "C", "C", "C", "C", "C", "C", "C", "C", "C", "C", "C", "C", "C", "C", "C", "C", "Zn", "Zn", "Zn", "Ag", "Ag", "Ag", "Ag", "Ag", "Ag", "Zn", "Zn", "Zn", "Zn", "Zn", "Zn", "Ag", "Ag", "Ag", "Zn", "Zn", "Zn", "Ag", "Ag", "Ag", "Zn", "Zn", "Zn", "Ag", "Ag", "Ag"], "cartesian_positions_angstrom": [[-5.038, 2.957, -12.704], [-8.434, 2.949, -12.59], [-1.598, 2.952, -12.607], [-6.714, 0.771, -12.655], [-3.355, 0.772, -12.647], [0.026, 0.764, -12.623], [-6.677, 2.992, -10.596], [-3.363, 2.987, -10.611], [-10.066, 2.975, -10.532], [-8.381, 0.806, -10.485], [-1.664, 0.801, -10.493], [-5.027, 0.839, -10.262], [-10.07, 2.902, -8.5], [-8.796, 0.72, -8.492], [-1.275, 0.719, -8.492], [-7.533, 2.897, -8.443], [-2.536, 2.898, -8.443], [-3.802, 0.715, -8.431], [-6.27, 0.714, -8.43], [-5.037, 2.887, -8.393], [-10.071, 1.444, -8.039], [-8.803, 3.625, -8.032], [-1.265, 3.625, -8.03], [-7.537, 1.445, -8.012], [-2.534, 1.444, -8.013], [-6.286, 3.629, -7.98], [-3.786, 3.628, -7.985], [-5.037, 1.452, -7.952], [-0.001, 1.444, -6.447], [-8.81, 3.634, -6.436], [-1.262, 3.626, -6.434], [-7.55, 1.454, -6.422], [-2.524, 1.447, -6.422], [-6.293, 3.638, -6.4], [-3.778, 3.632, -6.4], [-5.037, 1.456, -6.382], [-10.074, 4.354, -5.928], [-1.262, 2.172, -5.934], [-8.814, 2.18, -5.934], [-2.516, -0.005, -5.916], [-7.554, 0.0, -5.912], [-3.776, 2.179, -5.903], [-6.296, 2.183, -5.902], [-5.034, 4.359, -5.895], [0.0, -0.004, -4.371], [-1.254, 2.178, -4.38], [-2.514, -0.003, -4.367], [-3.774, 2.179, -4.362], [-7.559, 0.0, -4.364], [-8.816, 2.178, -4.38], [-6.3, 2.179, -4.361], [-5.036, -0.0, -4.356], [-3.774, 0.724, -3.852], [-5.037, 2.904, -3.85], [-1.258, 0.726, -3.86], [-2.513, 2.902, -3.857], [-8.815, 0.728, -3.858], [0.001, 2.903, -3.86], [-6.297, 0.726, -3.851], [-7.56, 2.906, -3.856], [-3.777, 0.727, -2.313], [-5.036, 2.907, -2.313], [-1.259, 0.727, -2.313], [-2.518, 2.907, -2.313], [-8.812, 0.727, -2.313], [0.0, 2.907, -2.313], [-6.294, 0.727, -2.313], [-7.553, 2.907, -2.313], [-2.518, 1.454, -1.799], [-3.777, 3.634, -1.799], [0.0, 1.454, -1.799], [-1.259, 3.634, -1.799], [-7.553, 1.454, -1.799], [-8.812, 3.634, -1.799], [-5.036, 1.454, -1.799], [-6.294, 3.634, -1.799], [-2.518, 1.454, -0.257], [-3.777, 3.634, -0.257], [0.0, 1.454, -0.257], [-1.259, 3.634, -0.257], [-7.553, 1.454, -0.257], [-8.812, 3.634, -0.257], [-5.036, 1.454, -0.257], [-6.294, 3.634, -0.257], [-1.259, 2.18, 0.257], [-2.518, 4.361, 0.257], [-8.812, 2.18, 0.257], [0.0, 4.361, 0.257], [-6.294, 2.18, 0.257], [-7.553, 4.361, 0.257], [-3.777, 2.18, 0.257], [-5.036, 4.361, 0.257], [-1.259, 2.18, 1.799], [-2.518, 4.361, 1.799], [-8.812, 2.18, 1.799], [0.0, 4.361, 1.799], [-6.294, 2.18, 1.799], [-7.553, 4.361, 1.799], [-3.777, 2.18, 1.799], [-5.036, 4.361, 1.799], [0.0, 2.907, 2.313], [-1.259, 0.727, 2.313], [-7.553, 2.907, 2.313], [-8.812, 0.727, 2.313], [-5.036, 2.907, 2.313], [-6.294, 0.727, 2.313], [-2.518, 2.907, 2.313], [-3.777, 0.727, 2.313], [-0.0, 2.909, 3.863], [-1.256, 0.727, 3.862], [-7.556, 2.906, 3.855], [-8.813, 0.728, 3.86], [-5.035, 2.904, 3.85], [-6.296, 0.728, 3.85], [-2.513, 2.909, 3.856], [-3.775, 0.727, 3.851], [-3.774, 3.634, 4.358], [-6.297, 3.634, 4.354], [-5.036, 1.45, 4.356], [-7.555, 1.453, 4.367], [-1.257, 3.636, 4.377], [-8.813, 3.637, 4.374], [-2.515, 1.454, 4.364], [-10.07, 1.456, 4.376], [-5.032, 1.454, 5.894], [-6.298, 3.634, 5.895], [-3.776, 3.634, 5.9], [-7.554, 1.455, 5.917], [-8.814, 3.635, 5.931], [-2.513, 1.456, 5.916], [-1.262, 3.638, 5.935], [0.002, 1.456, 5.937], [-5.038, 4.357, 6.382], [-6.29, 2.18, 6.394], [-3.775, 2.181, 6.399], [-2.525, 4.365, 6.424], [-7.551, 4.362, 6.42], [-8.808, 2.184, 6.437], [-1.258, 2.185, 6.438], [-10.072, 4.364, 6.449], [-5.036, -0.001, 7.95], [-6.287, 2.183, 7.98], [-3.782, 2.185, 7.983], [-7.54, 4.362, 8.015], [-2.534, 0.004, 8.02], [-8.806, 2.187, 8.045], [-0.0, 4.362, 8.049], [-1.265, 2.186, 8.051], [-5.036, 2.921, 8.385], [-6.274, 0.735, 8.424], [-3.801, 0.736, 8.433], [-7.533, 2.91, 8.445], [-2.537, 2.912, 8.452], [-8.796, 0.728, 8.492], [-1.275, 0.727, 8.496], [-10.07, 2.906, 8.48], [-5.0, 0.56, 10.252], [-8.398, 0.591, 10.486], [-1.602, 0.582, 10.496], [-6.662, 2.772, 10.602], [-3.341, 2.764, 10.63], [-10.019, 2.784, 10.749], [-6.642, 0.62, 12.629], [-3.35, 0.626, 12.668], [-10.027, 0.63, 12.751], [-5.019, 2.798, 12.711], [-8.295, 2.789, 12.719], [-1.675, 2.803, 12.725], [-5.019, 0.648, 14.857], [-8.302, 0.648, 14.846], [-1.662, 0.644, 14.871], [-6.676, 2.839, 14.88], [-10.004, 2.836, 14.85], [-3.343, 2.837, 14.853], [-4.997, 2.851, 17.004], [-8.35, 2.857, 17.077], [-1.641, 2.853, 16.974], [-6.673, 0.671, 17.047], [-10.011, 0.675, 16.991], [-3.337, 0.67, 16.993], [-4.967, 0.69, 19.187], [-8.367, 0.685, 19.154], [-1.656, 0.688, 19.139], [-6.622, 2.858, 19.198], [-10.1, 2.858, 19.178], [-3.3, 2.862, 19.154]]}}, {"contact_face": "(100)", "contact_strains_percent": [-1.8, -5.5], "area_angstrom2": 27.4, "formula": "C90Ag12Zn15", "electron_barrier_eV": 4.09, "hole_barrier_eV": 1.21, "interface_energy_J_per_m2": 3.5, "k_mesh": [6, 4, 1], "largest_force_eV_per_angstrom": 0.342, "relaxation_settled": true, "thickest_mixed_layer_angstrom": 0.0, "contact_atoms": 27, "contact_atoms_over_3.6_angstrom_from_the_semiconductors": 21, "structure_from_the_learned_potential": {"lattice_angstrom": [[0.0, 4.361, 0.0], [-6.294, -2.18, 0.0], [-2.755, -2.501, 34.534]], "species": ["Ag", "Ag", "Ag", "Zn", "Zn", "Zn", "C", "C", "C", "C", "C", "C", "C", "C", "C", "C", "C", "C", "C", "C", "C", "C", "C", "C", "C", "C", "C", "C", "C", "C", "C", "C", "C", "C", "C", "C", "C", "C", "C", "C", "C", "C", "C", "C", "C", "C", "C", "C", "C", "C", "C", "C", "C", "C", "C", "C", "C", "C", "C", "C", "C", "C", "C", "C", "C", "C", "C", "C", "C", "C", "C", "C", "C", "C", "C", "C", "C", "C", "C", "C", "C", "C", "C", "C", "C", "C", "C", "C", "C", "C", "C", "C", "C", "C", "C", "C", "Zn", "Zn", "Zn", "Ag", "Ag", "Ag", "Zn", "Zn", "Zn", "Ag", "Ag", "Ag", "Zn", "Zn", "Zn", "Ag", "Ag", "Ag", "Zn", "Zn", "Zn"], "cartesian_positions_angstrom": [[-0.098, 0.824, -12.158], [-4.259, 0.824, -12.166], [-2.205, 3.006, -12.165], [-0.092, 3.003, -10.484], [-4.187, -1.36, -10.347], [-2.282, 0.823, -10.305], [-0.0, 2.916, -8.5], [-5.017, -1.45, -8.477], [-1.274, 0.735, -8.479], [-3.756, 0.725, -8.431], [-2.522, 2.902, -8.415], [0.002, 1.454, -8.045], [-5.026, 1.453, -8.025], [-1.261, 3.641, -8.022], [-3.766, -0.723, -7.982], [-2.516, 1.459, -7.972], [-0.001, 1.462, -6.428], [-5.039, 1.453, -6.417], [-1.263, 3.638, -6.413], [-3.775, -0.724, -6.394], [-2.523, 1.459, -6.386], [-0.003, 0.009, -5.923], [-1.26, 2.186, -5.915], [-5.035, 0.001, -5.916], [-3.785, 2.182, -5.906], [-2.519, 0.003, -5.905], [-6.294, -2.177, -4.366], [-1.26, 2.186, -4.366], [-3.778, 2.182, -4.362], [-5.036, 0.004, -4.366], [-2.514, 0.003, -4.36], [-5.037, -1.45, -3.855], [-2.519, 2.91, -3.852], [-3.776, 0.729, -3.852], [-0.001, 2.908, -3.857], [-1.256, 0.734, -3.855], [-5.036, -1.454, -2.313], [-2.518, 2.907, -2.313], [-3.777, 0.727, -2.313], [0.0, 2.907, -2.313], [-1.259, 0.727, -2.313], [-3.777, -0.727, -1.799], [-1.259, 3.634, -1.799], [-2.518, 1.454, -1.799], [-5.036, 1.454, -1.799], [0.0, 1.454, -1.799], [-3.777, -0.727, -0.257], [-1.259, 3.634, -0.257], [-2.518, 1.454, -0.257], [-5.036, 1.454, -0.257], [0.0, 1.454, -0.257], [-2.518, 0.0, 0.257], [0.0, 4.361, 0.257], [-1.259, 2.18, 0.257], [-3.777, 2.18, 0.257], [-5.036, 0.0, 0.257], [-2.518, 0.0, 1.799], [0.0, 4.361, 1.799], [-1.259, 2.18, 1.799], [-3.777, 2.18, 1.799], [-5.036, 0.0, 1.799], [-1.259, 0.727, 2.313], [-5.036, -1.454, 2.313], [0.0, 2.907, 2.313], [-2.518, 2.907, 2.313], [-3.777, 0.727, 2.313], [-1.252, 0.724, 3.852], [-5.034, -1.453, 3.855], [0.008, 2.906, 3.856], [-2.516, 2.905, 3.851], [-3.779, 0.729, 3.853], [-1.255, 3.632, 4.365], [-2.515, 1.451, 4.366], [-3.776, -0.726, 4.36], [-6.29, -0.729, 4.37], [-5.032, 1.456, 4.375], [-1.26, 3.628, 5.91], [-2.516, 1.45, 5.913], [-3.779, -0.733, 5.91], [-6.297, -0.736, 5.919], [-5.035, 1.45, 5.931], [-2.518, -0.006, 6.394], [-1.259, 2.177, 6.402], [-3.772, 2.178, 6.426], [-0.006, -0.007, 6.428], [-5.038, -0.008, 6.431], [-2.518, -0.005, 7.972], [-1.266, 2.179, 7.984], [-3.767, 2.177, 8.032], [-0.006, 0.001, 8.035], [-5.032, -0.009, 8.05], [-2.506, 2.915, 8.428], [-1.278, 0.732, 8.434], [-3.759, 0.72, 8.482], [-0.014, 2.9, 8.479], [-5.031, -1.468, 8.512], [-2.75, 0.468, 10.297], [-0.851, 2.666, 10.336], [-4.944, 2.673, 10.487], [-0.777, 0.504, 12.17], [-4.935, 0.505, 12.161], [-2.825, 2.68, 12.172], [-0.732, 2.684, 13.876], [-4.945, 2.685, 13.844], [-2.858, 0.502, 13.889], [-0.735, 0.504, 15.562], [-4.944, 0.505, 15.575], [-2.85, 2.684, 15.568], [-0.747, 2.684, 17.27], [-4.945, 2.685, 17.278], [-2.837, 0.503, 17.262], [-0.753, 0.505, 18.978], [-4.934, 0.506, 18.97], [-2.839, 2.686, 18.97], [-0.756, 2.685, 20.665], [-4.929, 2.686, 20.653], [-2.842, 0.504, 20.694]]}, "structure_relaxed_in_r2scan": {"lattice_angstrom": [[0.0, 4.361, 0.0], [-6.294, -2.18, 0.0], [-2.74, -2.491, 34.349]], "species": ["Ag", "Ag", "Ag", "Zn", "Zn", "Zn", "C", "C", "C", "C", "C", "C", "C", "C", "C", "C", "C", "C", "C", "C", "C", "C", "C", "C", "C", "C", "C", "C", "C", "C", "C", "C", "C", "C", "C", "C", "C", "C", "C", "C", "C", "C", "C", "C", "C", "C", "C", "C", "C", "C", "C", "C", "C", "C", "C", "C", "C", "C", "C", "C", "C", "C", "C", "C", "C", "C", "C", "C", "C", "C", "C", "C", "C", "C", "C", "C", "C", "C", "C", "C", "C", "C", "C", "C", "C", "C", "C", "C", "C", "C", "C", "C", "C", "C", "C", "C", "Zn", "Zn", "Zn", "Ag", "Ag", "Ag", "Zn", "Zn", "Zn", "Ag", "Ag", "Ag", "Zn", "Zn", "Zn", "Ag", "Ag", "Ag", "Zn", "Zn", "Zn"], "cartesian_positions_angstrom": [[-0.118, 0.793, -12.096], [-4.272, 0.81, -12.1], [-2.219, 2.989, -12.072], [-0.106, 2.978, -10.48], [-4.239, -1.336, -10.358], [-2.291, 0.864, -10.28], [0.006, 2.913, -8.486], [-5.016, -1.453, -8.48], [-1.266, 0.733, -8.468], [-3.754, 0.722, -8.421], [-2.517, 2.903, -8.387], [0.009, 1.451, -8.048], [-5.023, 1.453, -8.031], [-1.254, 3.64, -8.021], [-3.768, -0.722, -7.983], [-2.512, 1.46, -7.975], [0.0, 1.456, -6.44], [-5.034, 1.447, -6.427], [-1.26, 3.643, -6.418], [-3.769, -0.726, -6.4], [-2.512, 1.457, -6.399], [0.003, 0.005, -5.928], [-1.254, 2.191, -5.917], [-5.033, -0.004, -5.924], [-3.777, 2.178, -5.911], [-2.518, 0.002, -5.907], [-6.293, -2.177, -4.369], [-1.255, 2.18, -4.366], [-3.782, 2.18, -4.365], [-5.036, 0.006, -4.371], [-2.514, 0.0, -4.362], [-5.036, -1.448, -3.86], [-2.519, 2.903, -3.858], [-3.776, 0.728, -3.853], [-0.0, 2.91, -3.861], [-1.256, 0.729, -3.854], [-5.036, -1.454, -2.313], [-2.518, 2.907, -2.313], [-3.777, 0.727, -2.313], [0.0, 2.907, -2.313], [-1.259, 0.727, -2.313], [-3.777, -0.727, -1.799], [-1.259, 3.634, -1.799], [-2.518, 1.454, -1.799], [-5.036, 1.454, -1.799], [0.0, 1.454, -1.799], [-3.777, -0.727, -0.257], [-1.259, 3.634, -0.257], [-2.518, 1.454, -0.257], [-5.036, 1.454, -0.257], [0.0, 1.454, -0.257], [-2.518, 0.0, 0.257], [0.0, 4.361, 0.257], [-1.259, 2.18, 0.257], [-3.777, 2.18, 0.257], [-5.036, 0.0, 0.257], [-2.518, 0.0, 1.799], [0.0, 4.361, 1.799], [-1.259, 2.18, 1.799], [-3.777, 2.18, 1.799], [-5.036, 0.0, 1.799], [-1.259, 0.727, 2.313], [-5.036, -1.454, 2.313], [0.0, 2.907, 2.313], [-2.518, 2.907, 2.313], [-3.777, 0.727, 2.313], [-1.26, 0.726, 3.857], [-5.036, -1.454, 3.867], [0.001, 2.902, 3.858], [-2.518, 2.906, 3.856], [-3.783, 0.725, 3.855], [-1.256, 3.632, 4.366], [-2.524, 1.451, 4.363], [-3.775, -0.726, 4.37], [-6.296, -0.729, 4.375], [-5.038, 1.448, 4.372], [-1.258, 3.631, 5.915], [-2.518, 1.454, 5.912], [-3.773, -0.729, 5.922], [-6.293, -0.73, 5.928], [-5.039, 1.447, 5.931], [-2.514, -0.001, 6.401], [-1.261, 2.176, 6.408], [-3.779, 2.178, 6.424], [-0.002, -0.001, 6.434], [-5.032, -0.004, 6.443], [-2.518, -0.006, 7.969], [-1.26, 2.176, 7.984], [-3.771, 2.171, 8.031], [-0.01, -0.007, 8.04], [-5.037, -0.003, 8.057], [-2.508, 2.915, 8.393], [-1.28, 0.732, 8.422], [-3.762, 0.716, 8.48], [-0.014, 2.898, 8.494], [-5.036, -1.468, 8.498], [-2.752, 0.459, 10.289], [-0.818, 2.651, 10.356], [-4.938, 2.711, 10.491], [-0.771, 0.518, 12.129], [-4.931, 0.54, 12.126], [-2.826, 2.701, 12.105], [-0.745, 2.692, 13.817], [-4.936, 2.706, 13.796], [-2.848, 0.51, 13.826], [-0.733, 0.507, 15.504], [-4.946, 0.512, 15.507], [-2.849, 2.684, 15.511], [-0.745, 2.683, 17.199], [-4.942, 2.687, 17.212], [-2.844, 0.498, 17.188], [-0.758, 0.499, 18.897], [-4.937, 0.502, 18.89], [-2.838, 2.676, 18.891], [-0.747, 2.68, 20.58], [-4.937, 2.68, 20.567], [-2.85, 0.488, 20.6]]}}, {"contact_face": "(110)", "contact_strains_percent": [0.2, -1.8], "area_angstrom2": 54.9, "formula": "C200Ag24Zn24", "electron_barrier_eV": 4.37, "hole_barrier_eV": 0.93, "interface_energy_J_per_m2": 3.85, "k_mesh": [6, 2, 1], "largest_force_eV_per_angstrom": 0.214, "relaxation_settled": true, "thickest_mixed_layer_angstrom": 0.0, "contact_atoms": 48, "contact_atoms_over_3.6_angstrom_from_the_semiconductors": 32, "structure_from_the_learned_potential": {"lattice_angstrom": [[0.0, 4.361, 0.0], [-12.589, 0.0, 0.0], [3.579, -1.48, 34.355]], "species": ["Zn", "Zn", "Zn", "Zn", "Ag", "Ag", "Ag", "Ag", "Ag", "Ag", "Ag", "Ag", "Zn", "Zn", "Zn", "Zn", "C", "C", "C", "C", "C", "C", "C", "C", "C", "C", "C", "C", "C", "C", "C", "C", "C", "C", "C", "C", "C", "C", "C", "C", "C", "C", "C", "C", "C", "C", "C", "C", "C", "C", "C", "C", "C", "C", "C", "C", "C", "C", "C", "C", "C", "C", "C", "C", "C", "C", "C", "C", "C", "C", "C", "C", "C", "C", "C", "C", "C", "C", "C", "C", "C", "C", "C", "C", "C", "C", "C", "C", "C", "C", "C", "C", "C", "C", "C", "C", "C", "C", "C", "C", "C", "C", "C", "C", "C", "C", "C", "C", "C", "C", "C", "C", "C", "C", "C", "C", "C", "C", "C", "C", "C", "C", "C", "C", "C", "C", "C", "C", "C", "C", "C", "C", "C", "C", "C", "C", "C", "C", "C", "C", "C", "C", "C", "C", "C", "C", "C", "C", "C", "C", "C", "C", "C", "C", "C", "C", "C", "C", "C", "C", "C", "C", "C", "C", "C", "C", "C", "C", "C", "C", "C", "C", "C", "C", "C", "C", "C", "C", "C", "C", "C", "C", "C", "C", "C", "C", "C", "C", "C", "C", "C", "C", "C", "C", "C", "C", "C", "C", "C", "C", "C", "C", "C", "C", "C", "C", "C", "C", "C", "C", "C", "C", "C", "C", "C", "C", "Zn", "Zn", "Zn", "Zn", "Ag", "Ag", "Ag", "Ag", "Ag", "Ag", "Ag", "Ag", "Zn", "Zn", "Zn", "Zn", "Zn", "Zn", "Zn", "Zn", "Ag", "Ag", "Ag", "Ag", "Zn", "Zn", "Zn", "Zn", "Ag", "Ag", "Ag", "Ag"], "cartesian_positions_angstrom": [[-12.492, 0.737, -12.997], [-3.073, 0.737, -12.924], [-9.317, 0.736, -12.866], [-6.192, 0.737, -12.805], [-1.478, 2.917, -12.808], [-10.914, 2.917, -12.776], [-4.636, 2.918, -12.629], [-7.752, 2.917, -12.604], [-1.414, 0.749, -10.772], [-11.028, 0.747, -10.748], [-4.497, 0.75, -10.646], [-7.839, 0.748, -10.601], [-12.527, 2.934, -10.535], [-2.924, 2.938, -10.488], [-9.462, 2.938, -10.442], [-6.183, 2.954, -10.286], [-12.589, 2.914, -8.51], [-1.27, 0.732, -8.508], [-11.318, 0.73, -8.502], [-2.544, 2.91, -8.494], [-10.048, 2.911, -8.479], [-3.81, 0.725, -8.468], [-5.067, 2.901, -8.438], [-8.789, 0.721, -8.442], [-7.542, 2.899, -8.421], [-6.308, 0.714, -8.388], [-12.588, 1.455, -8.052], [-1.271, 3.639, -8.043], [-11.32, 3.639, -8.038], [-2.537, 1.451, -8.045], [-10.058, 1.452, -8.037], [-3.801, 3.633, -8.02], [-5.051, 1.449, -7.994], [-8.798, 3.633, -7.996], [-7.554, 1.451, -7.978], [-6.303, 3.628, -7.957], [-1.262, 3.63, -6.439], [0.005, 1.454, -6.44], [-11.33, 3.642, -6.434], [-2.523, 1.454, -6.437], [-10.074, 1.451, -6.431], [-3.781, 3.638, -6.424], [-8.812, 3.632, -6.402], [-5.04, 1.458, -6.394], [-7.559, 1.46, -6.384], [-6.301, 3.641, -6.376], [-1.259, 2.174, -5.932], [-11.328, 2.187, -5.929], [-2.518, 4.363, -5.928], [-0.006, 0.003, -5.93], [-3.774, 2.185, -5.919], [-10.072, 4.364, -5.915], [-8.825, 2.179, -5.905], [-5.033, 4.363, -5.903], [-7.563, 4.365, -5.893], [-6.298, 2.181, -5.895], [-1.256, 2.174, -4.377], [-2.518, 4.361, -4.374], [-12.59, 4.358, -4.376], [-3.774, 2.183, -4.369], [-10.075, 0.001, -4.367], [-11.337, 2.178, -4.373], [-5.035, 0.004, -4.363], [-8.819, 2.182, -4.36], [-7.556, 0.003, -4.356], [-6.294, 2.186, -4.357], [-3.776, 0.728, -3.856], [-5.033, 2.911, -3.85], [-1.258, 0.722, -3.863], [-2.511, 2.907, -3.86], [-11.336, 0.725, -3.861], [-0.004, 2.908, -3.861], [-8.816, 0.727, -3.852], [-10.08, 2.908, -3.856], [-6.295, 0.731, -3.85], [-7.558, 2.909, -3.848], [-3.777, 0.727, -2.313], [-5.036, 2.907, -2.313], [-1.259, 0.727, -2.313], [-2.518, 2.907, -2.313], [-11.33, 0.727, -2.313], [0.0, 2.907, -2.313], [-8.812, 0.727, -2.313], [-10.071, 2.907, -2.313], [-6.294, 0.727, -2.313], [-7.553, 2.907, -2.313], [-2.518, 1.454, -1.799], [-3.777, 3.634, -1.799], [0.0, 1.454, -1.799], [-1.259, 3.634, -1.799], [-10.071, 1.454, -1.799], [-11.33, 3.634, -1.799], [-7.553, 1.454, -1.799], [-8.812, 3.634, -1.799], [-5.036, 1.454, -1.799], [-6.294, 3.634, -1.799], [-2.518, 1.454, -0.257], [-3.777, 3.634, -0.257], [0.0, 1.454, -0.257], [-1.259, 3.634, -0.257], [-10.071, 1.454, -0.257], [-11.33, 3.634, -0.257], [-7.553, 1.454, -0.257], [-8.812, 3.634, -0.257], [-5.036, 1.454, -0.257], [-6.294, 3.634, -0.257], [-1.259, 2.18, 0.257], [-2.518, 4.361, 0.257], [-11.33, 2.18, 0.257], [0.0, 4.361, 0.257], [-8.812, 2.18, 0.257], [-10.071, 4.361, 0.257], [-6.294, 2.18, 0.257], [-7.553, 4.361, 0.257], [-3.777, 2.18, 0.257], [-5.036, 4.361, 0.257], [-1.259, 2.18, 1.799], [-2.518, 4.361, 1.799], [-11.33, 2.18, 1.799], [0.0, 4.361, 1.799], [-8.812, 2.18, 1.799], [-10.071, 4.361, 1.799], [-6.294, 2.18, 1.799], [-7.553, 4.361, 1.799], [-3.777, 2.18, 1.799], [-5.036, 4.361, 1.799], [0.0, 2.907, 2.313], [-1.259, 0.727, 2.313], [-10.071, 2.907, 2.313], [-11.33, 0.727, 2.313], [-7.553, 2.907, 2.313], [-8.812, 0.727, 2.313], [-5.036, 2.907, 2.313], [-6.294, 0.727, 2.313], [-2.518, 2.907, 2.313], [-3.777, 0.727, 2.313], [-0.001, 2.905, 3.85], [-1.257, 0.727, 3.853], [-10.069, 2.902, 3.857], [-11.325, 0.723, 3.855], [-7.548, 2.902, 3.859], [-8.811, 0.724, 3.856], [-5.036, 2.908, 3.848], [-6.293, 0.727, 3.854], [-2.522, 2.908, 3.85], [-3.778, 0.73, 3.854], [-2.517, 1.456, 4.363], [-1.259, 3.631, 4.363], [-3.782, 3.636, 4.366], [-11.328, 3.628, 4.368], [-12.583, 1.452, 4.368], [-5.039, 1.458, 4.365], [-7.552, 1.449, 4.369], [-10.066, 1.449, 4.371], [-6.291, 3.634, 4.366], [-8.81, 3.631, 4.372], [-2.518, 1.452, 5.895], [-1.255, 3.628, 5.897], [-3.776, 3.632, 5.905], [-12.583, 1.452, 5.906], [-5.032, 1.453, 5.904], [-11.326, 3.632, 5.912], [-6.294, 3.633, 5.911], [-10.066, 1.454, 5.913], [-7.554, 1.45, 5.914], [-8.808, 3.636, 5.922], [-1.258, 2.175, 6.406], [-2.513, -0.0, 6.405], [-12.587, 4.359, 6.414], [-3.775, 2.177, 6.412], [-11.324, 2.178, 6.424], [-5.035, 0.001, 6.423], [-6.294, 2.176, 6.429], [-10.069, 4.363, 6.431], [-8.809, 2.179, 6.434], [-7.549, 0.0, 6.437], [-1.255, 2.174, 7.946], [-2.517, 4.356, 7.945], [-3.78, 2.181, 7.95], [0.002, -0.001, 7.962], [-5.03, 0.001, 7.972], [-11.333, 2.178, 7.974], [-6.295, 2.169, 7.987], [-10.066, -0.006, 7.989], [-8.807, 2.188, 7.99], [-7.554, 0.004, 7.992], [-2.515, 2.898, 8.428], [-1.262, 0.722, 8.446], [-0.006, 2.905, 8.459], [-3.768, 0.731, 8.448], [-11.33, 0.726, 8.481], [-5.031, 2.906, 8.468], [-10.077, 2.899, 8.492], [-6.287, 0.718, 8.493], [-8.812, 0.734, 8.501], [-7.547, 2.912, 8.501], [-2.51, 2.907, 10.005], [-1.262, 0.723, 10.033], [-0.02, 2.898, 10.05], [-3.761, 0.732, 10.04], [-5.014, 2.907, 10.064], [-11.344, 0.722, 10.083], [-10.08, 2.899, 10.088], [-6.278, 0.723, 10.091], [-7.54, 2.898, 10.097], [-8.806, 0.722, 10.107], [-2.504, 1.461, 10.443], [-1.274, 3.638, 10.478], [-0.025, 1.448, 10.496], [-3.746, 3.641, 10.487], [-5.006, 1.45, 10.513], [-11.357, 3.624, 10.526], [-10.083, 1.443, 10.548], [-6.27, 3.63, 10.55], [-7.536, 1.446, 10.562], [-8.813, 3.624, 10.564], [-2.626, 3.551, 12.337], [-11.942, 3.571, 12.485], [-5.887, 3.581, 12.539], [-8.881, 3.586, 12.585], [-0.972, 1.398, 12.65], [-4.31, 1.403, 12.7], [-10.378, 1.408, 12.796], [-7.4, 1.412, 12.825], [-1.052, 3.601, 14.649], [-4.17, 3.6, 14.681], [-10.481, 3.6, 14.825], [-7.328, 3.6, 14.86], [-2.611, 1.42, 14.854], [-12.078, 1.42, 14.914], [-5.733, 1.419, 14.972], [-8.904, 1.419, 15.045], [-12.137, 3.591, 16.966], [-2.607, 3.591, 16.918], [-5.671, 3.591, 16.998], [-8.909, 3.591, 17.062], [-1.085, 1.411, 17.14], [-4.123, 1.412, 17.168], [-7.269, 1.412, 17.192], [-10.55, 1.411, 17.17], [-12.142, 1.415, 19.408], [-2.615, 1.416, 19.483], [-5.676, 1.416, 19.435], [-8.905, 1.416, 19.343], [-1.099, 3.595, 19.23], [-4.136, 3.595, 19.261], [-7.262, 3.596, 19.233], [-10.546, 3.596, 19.211]]}, "structure_relaxed_in_r2scan": {"lattice_angstrom": [[0.0, 4.361, 0.0], [-12.589, 0.0, 0.0], [3.662, -1.458, 34.456]], "species": ["Zn", "Zn", "Zn", "Zn", "Ag", "Ag", "Ag", "Ag", "Ag", "Ag", "Ag", "Ag", "Zn", "Zn", "Zn", "Zn", "C", "C", "C", "C", "C", "C", "C", "C", "C", "C", "C", "C", "C", "C", "C", "C", "C", "C", "C", "C", "C", "C", "C", "C", "C", "C", "C", "C", "C", "C", "C", "C", "C", "C", "C", "C", "C", "C", "C", "C", "C", "C", "C", "C", "C", "C", "C", "C", "C", "C", "C", "C", "C", "C", "C", "C", "C", "C", "C", "C", "C", "C", "C", "C", "C", "C", "C", "C", "C", "C", "C", "C", "C", "C", "C", "C", "C", "C", "C", "C", "C", "C", "C", "C", "C", "C", "C", "C", "C", "C", "C", "C", "C", "C", "C", "C", "C", "C", "C", "C", "C", "C", "C", "C", "C", "C", "C", "C", "C", "C", "C", "C", "C", "C", "C", "C", "C", "C", "C", "C", "C", "C", "C", "C", "C", "C", "C", "C", "C", "C", "C", "C", "C", "C", "C", "C", "C", "C", "C", "C", "C", "C", "C", "C", "C", "C", "C", "C", "C", "C", "C", "C", "C", "C", "C", "C", "C", "C", "C", "C", "C", "C", "C", "C", "C", "C", "C", "C", "C", "C", "C", "C", "C", "C", "C", "C", "C", "C", "C", "C", "C", "C", "C", "C", "C", "C", "C", "C", "C", "C", "C", "C", "C", "C", "C", "C", "C", "C", "C", "C", "Zn", "Zn", "Zn", "Zn", "Ag", "Ag", "Ag", "Ag", "Ag", "Ag", "Ag", "Ag", "Zn", "Zn", "Zn", "Zn", "Zn", "Zn", "Zn", "Zn", "Ag", "Ag", "Ag", "Ag", "Zn", "Zn", "Zn", "Zn", "Ag", "Ag", "Ag", "Ag"], "cartesian_positions_angstrom": [[-12.542, 0.738, -13.011], [-3.143, 0.74, -12.925], [-9.33, 0.741, -12.917], [-6.252, 0.74, -12.85], [-1.515, 2.918, -12.834], [-10.971, 2.919, -12.827], [-4.679, 2.921, -12.63], [-7.807, 2.922, -12.604], [-1.488, 0.739, -10.787], [-11.006, 0.742, -10.782], [-4.624, 0.753, -10.646], [-7.859, 0.757, -10.617], [-12.546, 2.918, -10.513], [-2.994, 2.927, -10.462], [-9.492, 2.934, -10.439], [-6.247, 2.96, -10.247], [-12.585, 2.9, -8.488], [-1.271, 0.722, -8.481], [-11.315, 0.724, -8.478], [-2.54, 2.904, -8.475], [-10.045, 2.902, -8.47], [-3.801, 0.72, -8.446], [-5.06, 2.898, -8.424], [-8.785, 0.718, -8.44], [-7.531, 2.898, -8.414], [-6.298, 0.712, -8.388], [-12.588, 1.444, -8.048], [-1.265, 3.628, -8.039], [-11.319, 3.63, -8.038], [-2.53, 1.448, -8.03], [-10.056, 1.447, -8.027], [-3.795, 3.63, -8.01], [-5.045, 1.449, -7.981], [-8.794, 3.629, -8.001], [-7.546, 1.451, -7.971], [-6.295, 3.635, -7.949], [-1.262, 3.63, -6.443], [0.001, 1.447, -6.442], [-11.323, 3.634, -6.442], [-2.52, 1.445, -6.432], [-10.068, 1.452, -6.429], [-3.785, 3.635, -6.418], [-8.805, 3.634, -6.412], [-5.037, 1.464, -6.398], [-7.55, 1.458, -6.392], [-6.294, 3.645, -6.381], [-1.26, 2.176, -5.936], [-11.33, 2.18, -5.935], [-2.52, 4.354, -5.925], [0.001, -0.006, -5.939], [-3.772, 2.182, -5.915], [-10.066, 4.362, -5.924], [-8.811, 2.179, -5.91], [-5.034, 4.37, -5.9], [-7.555, 4.365, -5.894], [-6.295, 2.187, -5.892], [-1.257, 2.177, -4.376], [-2.517, 4.36, -4.371], [-12.587, 4.36, -4.38], [-3.774, 2.182, -4.365], [-10.071, 0.001, -4.371], [-11.331, 2.18, -4.376], [-5.035, 0.004, -4.36], [-8.816, 2.182, -4.362], [-7.554, -0.0, -4.355], [-6.291, 2.184, -4.355], [-3.776, 0.728, -3.854], [-5.033, 2.912, -3.849], [-1.257, 0.724, -3.863], [-2.515, 2.907, -3.859], [-11.33, 0.727, -3.862], [-0.001, 2.908, -3.864], [-8.812, 0.727, -3.852], [-10.074, 2.909, -3.858], [-6.296, 0.73, -3.847], [-7.554, 2.906, -3.849], [-3.777, 0.727, -2.313], [-5.036, 2.907, -2.313], [-1.259, 0.727, -2.313], [-2.518, 2.907, -2.313], [-11.33, 0.727, -2.313], [0.0, 2.907, -2.313], [-8.812, 0.727, -2.313], [-10.071, 2.907, -2.313], [-6.294, 0.727, -2.313], [-7.553, 2.907, -2.313], [-2.518, 1.454, -1.799], [-3.777, 3.634, -1.799], [0.0, 1.454, -1.799], [-1.259, 3.634, -1.799], [-10.071, 1.454, -1.799], [-11.33, 3.634, -1.799], [-7.553, 1.454, -1.799], [-8.812, 3.634, -1.799], [-5.036, 1.454, -1.799], [-6.294, 3.634, -1.799], [-2.518, 1.454, -0.257], [-3.777, 3.634, -0.257], [0.0, 1.454, -0.257], [-1.259, 3.634, -0.257], [-10.071, 1.454, -0.257], [-11.33, 3.634, -0.257], [-7.553, 1.454, -0.257], [-8.812, 3.634, -0.257], [-5.036, 1.454, -0.257], [-6.294, 3.634, -0.257], [-1.259, 2.18, 0.257], [-2.518, 4.361, 0.257], [-11.33, 2.18, 0.257], [0.0, 4.361, 0.257], [-8.812, 2.18, 0.257], [-10.071, 4.361, 0.257], [-6.294, 2.18, 0.257], [-7.553, 4.361, 0.257], [-3.777, 2.18, 0.257], [-5.036, 4.361, 0.257], [-1.259, 2.18, 1.799], [-2.518, 4.361, 1.799], [-11.33, 2.18, 1.799], [0.0, 4.361, 1.799], [-8.812, 2.18, 1.799], [-10.071, 4.361, 1.799], [-6.294, 2.18, 1.799], [-7.553, 4.361, 1.799], [-3.777, 2.18, 1.799], [-5.036, 4.361, 1.799], [0.0, 2.907, 2.313], [-1.259, 0.727, 2.313], [-10.071, 2.907, 2.313], [-11.33, 0.727, 2.313], [-7.553, 2.907, 2.313], [-8.812, 0.727, 2.313], [-5.036, 2.907, 2.313], [-6.294, 0.727, 2.313], [-2.518, 2.907, 2.313], [-3.777, 0.727, 2.313], [-0.0, 2.906, 3.853], [-1.258, 0.726, 3.852], [-10.071, 2.906, 3.858], [-11.328, 0.725, 3.856], [-7.55, 2.908, 3.858], [-8.812, 0.724, 3.859], [-5.036, 2.907, 3.854], [-6.295, 0.728, 3.856], [-2.52, 2.908, 3.851], [-3.778, 0.729, 3.852], [-2.518, 1.455, 4.362], [-1.259, 3.634, 4.364], [-3.78, 3.636, 4.364], [-11.329, 3.632, 4.369], [-12.586, 1.452, 4.365], [-5.038, 1.454, 4.368], [-7.554, 1.454, 4.371], [-10.069, 1.452, 4.373], [-6.294, 3.636, 4.372], [-8.811, 3.631, 4.371], [-2.518, 1.453, 5.898], [-1.257, 3.634, 5.902], [-3.78, 3.634, 5.902], [-12.585, 1.453, 5.906], [-5.04, 1.456, 5.91], [-11.326, 3.633, 5.914], [-6.297, 3.636, 5.917], [-10.067, 1.454, 5.921], [-7.556, 1.452, 5.919], [-8.813, 3.635, 5.921], [-1.257, 2.179, 6.408], [-2.519, -0.002, 6.406], [-12.584, 4.36, 6.417], [-3.779, 2.179, 6.411], [-11.327, 2.18, 6.427], [-5.038, 0.002, 6.421], [-6.3, 2.181, 6.429], [-10.07, 4.362, 6.435], [-8.811, 2.183, 6.437], [-7.556, -0.0, 6.437], [-1.259, 2.18, 7.948], [-2.515, 4.356, 7.945], [-3.779, 2.172, 7.952], [-0.003, -0.003, 7.964], [-5.038, 0.001, 7.97], [-11.329, 2.182, 7.98], [-6.291, 2.186, 7.984], [-10.073, 0.009, 7.993], [-8.816, 2.186, 7.995], [-7.55, 0.002, 7.995], [-2.521, 2.898, 8.434], [-1.262, 0.725, 8.446], [-0.005, 2.903, 8.468], [-3.772, 0.719, 8.451], [-11.339, 0.73, 8.486], [-5.027, 2.908, 8.475], [-10.076, 2.916, 8.498], [-6.292, 0.735, 8.489], [-8.809, 0.734, 8.501], [-7.553, 2.907, 8.5], [-2.515, 2.908, 10.002], [-1.267, 0.73, 10.024], [-0.02, 2.91, 10.057], [-3.766, 0.732, 10.034], [-5.016, 2.91, 10.066], [-11.344, 0.733, 10.084], [-10.083, 2.911, 10.094], [-6.281, 0.731, 10.088], [-7.545, 2.909, 10.095], [-8.813, 0.733, 10.107], [-2.513, 1.47, 10.442], [-1.28, 3.645, 10.468], [-0.027, 1.461, 10.494], [-3.75, 3.644, 10.477], [-5.01, 1.459, 10.502], [-11.357, 3.638, 10.525], [-10.085, 1.457, 10.536], [-6.272, 3.636, 10.532], [-7.542, 1.456, 10.539], [-8.814, 3.637, 10.546], [-2.572, 3.564, 12.301], [-11.917, 3.586, 12.492], [-5.823, 3.592, 12.519], [-8.86, 3.598, 12.57], [-0.963, 1.405, 12.669], [-4.194, 1.409, 12.702], [-10.402, 1.418, 12.837], [-7.328, 1.42, 12.844], [-1.015, 3.599, 14.656], [-4.14, 3.601, 14.687], [-10.44, 3.601, 14.881], [-7.305, 3.602, 14.892], [-2.567, 1.419, 14.906], [-12.082, 1.417, 14.969], [-5.675, 1.418, 14.981], [-8.869, 1.42, 15.065], [-12.12, 3.603, 17.007], [-2.571, 3.604, 16.915], [-5.635, 3.602, 17.025], [-8.873, 3.601, 17.142], [-1.068, 1.425, 17.217], [-4.087, 1.425, 17.206], [-7.219, 1.422, 17.212], [-10.531, 1.423, 17.196], [-12.112, 1.427, 19.488], [-2.587, 1.425, 19.596], [-5.631, 1.427, 19.5], [-8.878, 1.43, 19.368], [-1.071, 3.604, 19.305], [-4.091, 3.603, 19.296], [-7.22, 3.608, 19.313], [-10.53, 3.608, 19.296]]}}, {"contact_face": "(100)", "contact_strains_percent": [2.0, -1.8], "area_angstrom2": 49.4, "formula": "C198Ag20Zn27", "electron_barrier_eV": 4.11, "hole_barrier_eV": 1.18, "interface_energy_J_per_m2": 3.67, "k_mesh": [6, 2, 1], "largest_force_eV_per_angstrom": 0.254, "relaxation_settled": true, "thickest_mixed_layer_angstrom": 0.0, "contact_atoms": 47, "contact_atoms_over_3.6_angstrom_from_the_semiconductors": 34, "structure_from_the_learned_potential": {"lattice_angstrom": [[0.0, 4.361, 0.0], [-11.33, -2.18, 0.0], [4.677, -0.719, 38.152]], "species": ["Zn", "Zn", "Zn", "Zn", "Zn", "Ag", "Ag", "Ag", "Ag", "Ag", "Zn", "Zn", "Zn", "Zn", "Zn", "Zn", "C", "C", "C", "C", "C", "C", "C", "C", "C", "C", "C", "C", "C", "C", "C", "C", "C", "C", "C", "C", "C", "C", "C", "C", "C", "C", "C", "C", "C", "C", "C", "C", "C", "C", "C", "C", "C", "C", "C", "C", "C", "C", "C", "C", "C", "C", "C", "C", "C", "C", "C", "C", "C", "C", "C", "C", "C", "C", "C", "C", "C", "C", "C", "C", "C", "C", "C", "C", "C", "C", "C", "C", "C", "C", "C", "C", "C", "C", "C", "C", "C", "C", "C", "C", "C", "C", "C", "C", "C", "C", "C", "C", "C", "C", "C", "C", "C", "C", "C", "C", "C", "C", "C", "C", "C", "C", "C", "C", "C", "C", "C", "C", "C", "C", "C", "C", "C", "C", "C", "C", "C", "C", "C", "C", "C", "C", "C", "C", "C", "C", "C", "C", "C", "C", "C", "C", "C", "C", "C", "C", "C", "C", "C", "C", "C", "C", "C", "C", "C", "C", "C", "C", "C", "C", "C", "C", "C", "C", "C", "C", "C", "C", "C", "C", "C", "C", "C", "C", "C", "C", "C", "C", "C", "C", "C", "C", "C", "C", "C", "C", "C", "C", "C", "C", "C", "C", "C", "C", "C", "C", "C", "C", "C", "C", "C", "C", "C", "C", "Zn", "Zn", "Zn", "Zn", "Zn", "Zn", "Ag", "Ag", "Ag", "Ag", "Ag", "Zn", "Zn", "Zn", "Zn", "Zn", "Ag", "Ag", "Ag", "Ag", "Ag", "Zn", "Zn", "Zn", "Zn", "Zn", "Ag", "Ag", "Ag", "Ag", "Ag"], "cartesian_positions_angstrom": [[-2.828, 0.011, -16.015], [-0.761, 2.277, -15.98], [-5.24, 2.148, -15.934], [-9.54, 2.236, -15.799], [-7.467, -0.034, -15.743], [-5.011, -0.028, -14.42], [-9.933, 0.048, -14.385], [-2.974, 2.2, -14.412], [-0.655, 0.088, -14.381], [-7.276, 2.138, -14.077], [-2.804, 0.103, -12.612], [-1.033, 2.352, -12.611], [-4.75, 2.404, -12.4], [-10.359, -1.569, -12.315], [-6.309, 0.286, -12.267], [-8.798, 0.76, -12.236], [-2.53, 0.016, -10.573], [-1.252, 2.19, -10.585], [-11.307, 2.189, -10.526], [-3.803, 2.187, -10.536], [-8.834, 2.165, -10.504], [-7.557, 0.005, -10.493], [-6.281, 2.165, -10.491], [-10.048, -0.011, -10.486], [-5.075, -0.007, -10.488], [-2.524, 2.914, -10.113], [-1.25, 0.736, -10.11], [-7.558, 2.89, -10.104], [-11.321, 0.731, -10.091], [-3.801, 0.728, -10.089], [-6.308, 0.729, -9.995], [-5.045, 2.907, -10.02], [-10.069, -1.454, -10.005], [-8.809, 0.723, -9.988], [-1.265, 0.734, -8.498], [-2.521, 2.913, -8.501], [-3.781, 0.73, -8.479], [0.002, 2.909, -8.477], [-7.554, 2.907, -8.459], [-10.068, -1.454, -8.443], [-6.304, 0.729, -8.434], [-5.038, 2.906, -8.445], [-8.809, 0.728, -8.432], [-1.263, 3.639, -7.991], [-2.521, 1.459, -7.986], [-3.774, 3.637, -7.971], [-0.005, 1.454, -7.971], [-10.073, 1.451, -7.95], [-5.04, 1.45, -7.952], [-8.809, -0.726, -7.946], [-6.298, -0.729, -7.948], [-7.556, 1.459, -7.944], [-1.261, 3.639, -6.431], [-2.514, 1.456, -6.429], [-3.772, 3.637, -6.423], [-0.003, 1.456, -6.421], [-10.077, 1.451, -6.408], [-8.81, -0.726, -6.406], [-6.301, -0.72, -6.405], [-5.034, 1.453, -6.412], [-7.557, 1.46, -6.405], [-2.517, 0.004, -5.918], [-1.258, 2.184, -5.915], [-0.006, 4.364, -5.909], [-10.074, -0.003, -5.898], [-3.773, 2.181, -5.911], [-5.031, 0.0, -5.907], [-7.558, 0.005, -5.889], [-6.294, 2.185, -5.896], [-8.817, 2.185, -5.891], [-10.074, -0.002, -4.356], [-11.335, -2.182, -4.368], [-1.264, 2.182, -4.369], [-5.034, -0.001, -4.365], [-2.516, 0.004, -4.373], [-6.295, 2.187, -4.358], [-7.551, 0.003, -4.352], [-8.817, 2.182, -4.354], [-3.776, 2.18, -4.366], [-5.033, 2.906, -3.849], [-2.519, 2.911, -3.857], [-3.774, 0.725, -3.853], [-0.007, 2.908, -3.854], [-1.259, 0.727, -3.858], [-8.814, 0.728, -3.845], [-10.079, -1.456, -3.851], [-6.29, 0.733, -3.846], [-7.555, -1.454, -3.845], [-5.036, 2.907, -2.313], [-2.518, 2.907, -2.313], [-3.777, 0.727, -2.313], [0.0, 2.907, -2.313], [-1.259, 0.727, -2.313], [-8.812, 0.727, -2.313], [-10.071, -1.454, -2.313], [-6.294, 0.727, -2.313], [-7.553, -1.454, -2.313], [-3.777, -0.727, -1.799], [-1.259, 3.634, -1.799], [-2.518, 1.454, -1.799], [-10.071, 1.454, -1.799], [0.0, 1.454, -1.799], [-7.553, 1.454, -1.799], [-8.812, -0.727, -1.799], [-5.036, 1.454, -1.799], [-6.294, -0.727, -1.799], [-3.777, -0.727, -0.257], [-1.259, 3.634, -0.257], [-2.518, 1.454, -0.257], [-10.071, 1.454, -0.257], [0.0, 1.454, -0.257], [-7.553, 1.454, -0.257], [-8.812, -0.727, -0.257], [-5.036, 1.454, -0.257], [-6.294, -0.727, -0.257], [-2.518, 0.0, 0.257], [0.0, 4.361, 0.257], [-1.259, 2.18, 0.257], [-8.812, 2.18, 0.257], [-10.071, 0.0, 0.257], [-6.294, 2.18, 0.257], [-7.553, 0.0, 0.257], [-3.777, 2.18, 0.257], [-5.036, 0.0, 0.257], [-2.518, 0.0, 1.799], [0.0, 4.361, 1.799], [-1.259, 2.18, 1.799], [-8.812, 2.18, 1.799], [-10.071, 0.0, 1.799], [-6.294, 2.18, 1.799], [-7.553, 0.0, 1.799], [-3.777, 2.18, 1.799], [-5.036, 0.0, 1.799], [-1.259, 0.727, 2.313], [-10.071, -1.454, 2.313], [0.0, 2.907, 2.313], [-7.553, -1.454, 2.313], [-8.812, 0.727, 2.313], [-5.036, 2.907, 2.313], [-6.294, 0.727, 2.313], [-2.518, 2.907, 2.313], [-3.777, 0.727, 2.313], [-1.258, 0.73, 3.854], [-10.069, -1.459, 3.856], [-0.004, 2.904, 3.858], [-7.558, -1.452, 3.848], [-8.808, 0.73, 3.855], [-5.033, 2.909, 3.842], [-6.295, 0.726, 3.845], [-2.513, 2.91, 3.85], [-3.775, 0.729, 3.844], [-5.036, 1.454, 4.355], [-6.295, -0.728, 4.358], [-3.774, -0.724, 4.36], [-2.518, 1.456, 4.365], [-8.815, -0.724, 4.372], [-7.548, 1.457, 4.365], [-11.326, -0.732, 4.376], [-1.257, 3.638, 4.372], [-10.072, 1.447, 4.372], [-5.037, 1.45, 5.894], [-3.773, 3.634, 5.898], [-6.299, -0.723, 5.895], [-2.512, 1.46, 5.907], [-7.558, 1.459, 5.906], [-8.819, -0.725, 5.916], [-11.327, -0.733, 5.924], [-1.256, 3.633, 5.914], [-10.072, 1.453, 5.919], [-5.035, -0.007, 6.409], [-2.514, 0.003, 6.415], [-6.29, 2.186, 6.408], [-3.782, 2.183, 6.409], [-7.558, 0.004, 6.418], [-8.818, 2.181, 6.43], [-1.251, 2.181, 6.432], [-10.075, 0.002, 6.437], [0.001, -0.006, 6.437], [-5.037, -0.004, 7.952], [-2.517, 0.0, 7.955], [-7.558, 0.008, 7.959], [-3.782, 2.184, 7.951], [-6.293, 2.182, 7.95], [-8.815, 2.183, 7.978], [-1.258, 2.18, 7.981], [-11.33, 2.177, 7.995], [-10.072, -0.006, 7.993], [-3.78, 0.729, 8.445], [-6.292, 0.728, 8.445], [-2.525, 2.908, 8.454], [-7.549, 2.913, 8.455], [-5.037, 2.908, 8.474], [-8.814, 0.73, 8.485], [-1.264, 0.726, 8.486], [0.001, 2.902, 8.505], [-10.072, -1.459, 8.505], [-3.786, 0.728, 10.003], [-6.292, 0.731, 10.0], [-7.548, 2.914, 10.02], [-2.528, 2.91, 10.018], [-8.799, 0.725, 10.091], [-1.278, 0.726, 10.093], [-0.015, 2.898, 10.114], [-10.065, -1.465, 10.11], [-5.037, 2.917, 10.119], [-7.53, 1.467, 10.495], [-2.546, 1.465, 10.495], [-3.764, -0.712, 10.508], [-5.039, 1.446, 10.508], [-6.309, -0.709, 10.509], [-8.794, -0.734, 10.534], [-1.286, 3.629, 10.534], [-10.066, 1.438, 10.58], [-0.01, 1.437, 10.579], [-6.309, 0.853, 12.248], [-3.763, 0.824, 12.243], [-7.856, -1.219, 12.347], [-2.207, 3.121, 12.346], [-9.83, 1.302, 12.623], [-0.226, 1.297, 12.623], [-5.06, -0.514, 14.23], [-9.53, -0.752, 14.419], [-0.525, 3.584, 14.413], [-2.603, 1.474, 14.416], [-7.438, 1.53, 14.435], [-5.022, 1.635, 15.834], [-7.233, -0.648, 15.94], [-2.857, 3.65, 15.9], [-9.634, 1.43, 16.016], [-0.412, 1.399, 16.004], [-9.506, -0.737, 17.556], [-7.26, 1.537, 17.503], [-2.777, 1.466, 17.46], [-0.567, 3.59, 17.54], [-5.033, -0.588, 17.504], [-9.55, 1.451, 19.092], [-7.257, -0.633, 19.111], [-2.815, 3.635, 19.09], [-0.541, 1.416, 19.082], [-4.979, 1.566, 19.102], [-9.625, -0.719, 20.614], [-7.189, 1.555, 20.663], [-2.765, 1.445, 20.693], [-0.545, 3.609, 20.676], [-5.013, -0.645, 20.76]]}, "structure_relaxed_in_r2scan": {"lattice_angstrom": [[0.0, 4.361, 0.0], [-11.33, -2.18, 0.0], [4.669, -0.875, 38.057]], "species": ["Zn", "Zn", "Zn", "Zn", "Zn", "Ag", "Ag", "Ag", "Ag", "Ag", "Zn", "Zn", "Zn", "Zn", "Zn", "Zn", "C", "C", "C", "C", "C", "C", "C", "C", "C", "C", "C", "C", "C", "C", "C", "C", "C", "C", "C", "C", "C", "C", "C", "C", "C", "C", "C", "C", "C", "C", "C", "C", "C", "C", "C", "C", "C", "C", "C", "C", "C", "C", "C", "C", "C", "C", "C", "C", "C", "C", "C", "C", "C", "C", "C", "C", "C", "C", "C", "C", "C", "C", "C", "C", "C", "C", "C", "C", "C", "C", "C", "C", "C", "C", "C", "C", "C", "C", "C", "C", "C", "C", "C", "C", "C", "C", "C", "C", "C", "C", "C", "C", "C", "C", "C", "C", "C", "C", "C", "C", "C", "C", "C", "C", "C", "C", "C", "C", "C", "C", "C", "C", "C", "C", "C", "C", "C", "C", "C", "C", "C", "C", "C", "C", "C", "C", "C", "C", "C", "C", "C", "C", "C", "C", "C", "C", "C", "C", "C", "C", "C", "C", "C", "C", "C", "C", "C", "C", "C", "C", "C", "C", "C", "C", "C", "C", "C", "C", "C", "C", "C", "C", "C", "C", "C", "C", "C", "C", "C", "C", "C", "C", "C", "C", "C", "C", "C", "C", "C", "C", "C", "C", "C", "C", "C", "C", "C", "C", "C", "C", "C", "C", "C", "C", "C", "C", "C", "C", "Zn", "Zn", "Zn", "Zn", "Zn", "Zn", "Ag", "Ag", "Ag", "Ag", "Ag", "Zn", "Zn", "Zn", "Zn", "Zn", "Ag", "Ag", "Ag", "Ag", "Ag", "Zn", "Zn", "Zn", "Zn", "Zn", "Ag", "Ag", "Ag", "Ag", "Ag"], "cartesian_positions_angstrom": [[-2.808, 0.07, -16.042], [-0.848, 2.308, -16.006], [-5.221, 2.216, -15.897], [-9.442, 2.3, -15.6], [-7.519, 0.078, -15.565], [-4.957, 0.029, -14.431], [-10.098, 0.113, -14.344], [-2.959, 2.235, -14.376], [-0.7, 0.113, -14.364], [-7.124, 2.258, -13.952], [-2.812, 0.078, -12.614], [-0.961, 2.325, -12.601], [-4.786, 2.394, -12.388], [-10.302, -1.683, -12.338], [-6.288, 0.237, -12.275], [-8.751, 0.683, -12.253], [-2.53, 0.01, -10.583], [-1.253, 2.194, -10.578], [-11.307, 2.189, -10.529], [-3.803, 2.186, -10.533], [-8.821, 2.167, -10.509], [-7.546, 0.003, -10.504], [-6.277, 2.172, -10.484], [-10.051, -0.011, -10.474], [-5.059, -0.006, -10.483], [-2.526, 2.914, -10.124], [-1.256, 0.733, -10.125], [-7.55, 2.896, -10.107], [-11.321, 0.731, -10.091], [-3.787, 0.731, -10.089], [-6.299, 0.734, -10.001], [-5.041, 2.912, -10.016], [-10.062, -1.457, -10.009], [-8.804, 0.723, -10.005], [-1.261, 0.726, -8.514], [-2.522, 2.905, -8.514], [-3.786, 0.732, -8.492], [0.002, 2.903, -8.492], [-7.552, 2.906, -8.475], [-10.068, -1.456, -8.454], [-6.297, 0.732, -8.445], [-5.037, 2.914, -8.458], [-8.811, 0.723, -8.447], [-1.26, 3.632, -8.003], [-2.521, 1.452, -8.0], [-3.773, 3.64, -7.984], [-0.005, 1.45, -7.982], [-10.075, 1.45, -7.963], [-5.036, 1.46, -7.96], [-8.809, -0.732, -7.958], [-6.297, -0.726, -7.958], [-7.555, 1.459, -7.959], [-1.263, 3.638, -6.441], [-2.515, 1.455, -6.44], [-3.772, 3.637, -6.432], [-0.009, 1.45, -6.431], [-10.077, 1.45, -6.422], [-8.811, -0.733, -6.415], [-6.298, -0.727, -6.415], [-5.03, 1.454, -6.419], [-7.553, 1.458, -6.416], [-2.518, 0.003, -5.921], [-1.262, 2.185, -5.922], [-0.005, 4.358, -5.916], [-10.075, -0.004, -5.913], [-3.771, 2.183, -5.917], [-5.034, -0.001, -5.912], [-7.557, 0.001, -5.905], [-6.292, 2.18, -5.905], [-8.814, 2.175, -5.904], [-10.075, -0.002, -4.372], [-11.331, -2.179, -4.371], [-1.261, 2.182, -4.375], [-5.034, -0.001, -4.37], [-2.516, 0.003, -4.373], [-6.291, 2.18, -4.365], [-7.554, -0.001, -4.366], [-8.812, 2.178, -4.364], [-3.773, 2.181, -4.372], [-5.032, 2.907, -3.853], [-2.517, 2.909, -3.856], [-3.776, 0.727, -3.856], [-0.002, 2.907, -3.856], [-1.258, 0.728, -3.855], [-8.815, 0.724, -3.852], [-10.07, -1.454, -3.852], [-6.294, 0.725, -3.851], [-7.552, -1.455, -3.851], [-5.036, 2.907, -2.313], [-2.518, 2.907, -2.313], [-3.777, 0.727, -2.313], [0.0, 2.907, -2.313], [-1.259, 0.727, -2.313], [-8.812, 0.727, -2.313], [-10.071, -1.454, -2.313], [-6.294, 0.727, -2.313], [-7.553, -1.454, -2.313], [-3.777, -0.727, -1.799], [-1.259, 3.634, -1.799], [-2.518, 1.454, -1.799], [-10.071, 1.454, -1.799], [0.0, 1.454, -1.799], [-7.553, 1.454, -1.799], [-8.812, -0.727, -1.799], [-5.036, 1.454, -1.799], [-6.294, -0.727, -1.799], [-3.777, -0.727, -0.257], [-1.259, 3.634, -0.257], [-2.518, 1.454, -0.257], [-10.071, 1.454, -0.257], [0.0, 1.454, -0.257], [-7.553, 1.454, -0.257], [-8.812, -0.727, -0.257], [-5.036, 1.454, -0.257], [-6.294, -0.727, -0.257], [-2.518, 0.0, 0.257], [0.0, 4.361, 0.257], [-1.259, 2.18, 0.257], [-8.812, 2.18, 0.257], [-10.071, 0.0, 0.257], [-6.294, 2.18, 0.257], [-7.553, 0.0, 0.257], [-3.777, 2.18, 0.257], [-5.036, 0.0, 0.257], [-2.518, 0.0, 1.799], [0.0, 4.361, 1.799], [-1.259, 2.18, 1.799], [-8.812, 2.18, 1.799], [-10.071, 0.0, 1.799], [-6.294, 2.18, 1.799], [-7.553, 0.0, 1.799], [-3.777, 2.18, 1.799], [-5.036, 0.0, 1.799], [-1.259, 0.727, 2.313], [-10.071, -1.454, 2.313], [0.0, 2.907, 2.313], [-7.553, -1.454, 2.313], [-8.812, 0.727, 2.313], [-5.036, 2.907, 2.313], [-6.294, 0.727, 2.313], [-2.518, 2.907, 2.313], [-3.777, 0.727, 2.313], [-1.255, 0.727, 3.855], [-10.07, -1.455, 3.856], [-0.002, 2.907, 3.856], [-7.555, -1.453, 3.853], [-8.816, 0.73, 3.856], [-5.037, 2.907, 3.851], [-6.296, 0.727, 3.851], [-2.517, 2.907, 3.854], [-3.777, 0.728, 3.851], [-5.037, 1.453, 4.365], [-6.296, -0.725, 4.364], [-3.776, -0.726, 4.362], [-2.515, 1.453, 4.366], [-8.814, -0.724, 4.367], [-7.556, 1.454, 4.366], [-11.326, -0.727, 4.372], [-1.258, 3.635, 4.37], [-10.076, 1.453, 4.373], [-5.036, 1.456, 5.904], [-3.776, 3.635, 5.901], [-6.298, -0.726, 5.903], [-2.512, 1.459, 5.909], [-7.557, 1.456, 5.908], [-8.816, -0.728, 5.913], [-11.326, -0.727, 5.921], [-1.258, 3.635, 5.916], [-10.075, 1.453, 5.921], [-5.036, -0.002, 6.408], [-2.516, 0.005, 6.416], [-6.294, 2.182, 6.414], [-3.777, 2.183, 6.413], [-7.56, 0.003, 6.416], [-8.819, 2.179, 6.428], [-1.252, 2.182, 6.43], [-10.071, 0.001, 6.438], [-0.001, -0.0, 6.436], [-5.035, -0.002, 7.949], [-2.516, 0.005, 7.957], [-7.557, -0.0, 7.957], [-3.778, 2.188, 7.956], [-6.291, 2.185, 7.957], [-8.816, 2.179, 7.979], [-1.254, 2.183, 7.981], [-11.331, 2.181, 7.998], [-10.072, -0.002, 8.0], [-3.78, 0.73, 8.439], [-6.292, 0.727, 8.439], [-2.519, 2.912, 8.451], [-7.551, 2.907, 8.45], [-5.035, 2.914, 8.475], [-8.809, 0.726, 8.488], [-1.263, 0.73, 8.488], [0.002, 2.91, 8.51], [-10.071, -1.455, 8.51], [-3.781, 0.728, 9.992], [-6.288, 0.728, 9.988], [-7.544, 2.908, 10.005], [-2.524, 2.911, 10.007], [-8.8, 0.719, 10.087], [-1.272, 0.721, 10.09], [0.001, 2.902, 10.122], [-10.068, -1.457, 10.121], [-5.035, 2.919, 10.108], [-7.53, 1.465, 10.473], [-2.541, 1.468, 10.471], [-3.763, -0.712, 10.498], [-5.036, 1.451, 10.5], [-6.308, -0.712, 10.495], [-8.787, -0.738, 10.524], [-1.279, 3.624, 10.527], [-10.055, 1.445, 10.579], [-0.013, 1.443, 10.58], [-6.304, 0.933, 12.234], [-3.806, 0.894, 12.234], [-7.768, -1.148, 12.352], [-2.293, 3.214, 12.354], [-9.761, 1.362, 12.614], [-0.275, 1.353, 12.613], [-5.128, -0.656, 14.102], [-9.543, -0.782, 14.365], [-0.499, 3.551, 14.356], [-2.513, 1.384, 14.372], [-7.497, 1.448, 14.43], [-5.014, 1.498, 15.699], [-7.245, -0.742, 15.888], [-2.902, 3.557, 15.772], [-9.664, 1.384, 16.005], [-0.371, 1.355, 15.981], [-9.477, -0.799, 17.528], [-7.222, 1.432, 17.475], [-2.804, 1.373, 17.363], [-0.635, 3.531, 17.483], [-5.03, -0.713, 17.401], [-9.518, 1.377, 19.048], [-7.226, -0.743, 19.091], [-2.864, 3.556, 19.055], [-0.629, 1.351, 19.011], [-4.928, 1.454, 19.043], [-9.716, -0.811, 20.517], [-7.07, 1.442, 20.637], [-2.787, 1.377, 20.719], [-0.592, 3.536, 20.603], [-5.004, -0.746, 20.764]]}}], "run_times": ["structure search with the learned potential PET-MAD, 5 runs (117 to 248 atoms): 622 to 1,829 s each on 16 vCPUs (AMD EPYC).", "r²SCAN relaxation in our DFT code, 4 runs (117 to 248 atoms): 118 to 1,631 s each on 16 vCPUs (AMD EPYC, Intel Xeon).", "r²SCAN single point in our DFT code (186 atoms): 503 s on 16 vCPUs (AMD EPYC).", "r²SCAN single point in our DFT code, 3 runs (117 to 248 atoms): 143 to 159 s each on 16 vCPUs (AMD EPYC, Intel Xeon)."]}